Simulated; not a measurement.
{"formula": "Ba2MnP2", "space_group": "Ibam", "property": "effective masses", "method": {"name": "r²SCAN+rVV10 without spin–orbit coupling or phonons, as the bare bands' conductivity masses, averaged over each edge's carriers at 300 K", "program": "The DFT code and BoltzTraP2 26.3.1", "known_error": "We have no test on magnets, whose masses depend strongly on the functional."}, "notes": ["A carrier's mass is the harmonic mean over directions.", "The distance to the next band is the least at one k-point, among the states within 0.1 eV of the edge.", "The moments are held in their order, which a real crystal may have lost at 300 K. Another order, even of nearly the same energy, can halve or double a heavy mass.", "The remaining notes are on the crystal's structure and ground state.", "Without a U, the gap in r²SCAN+rVV10 of a compound with moments on an open d shell can be several times too narrow.", "r²SCAN+rVV10 can choose the wrong magnetic order, or give one to a crystal that really has none."], "caution": "Some of these results are doubtful; see the notes after them.", "structure": {"cell": {"a": 6.87, "b": 13.13, "c": 6.275}, "sites": [["Ba", "8j", 0.1806, 0.357, 0], ["Mn", "4a", 0, 0, 0.25], ["P", "8j", 0.1981, 0.1041, 0]], "relaxed_in": "r²SCAN+rVV10", "starting_structure": "a calculated one from the Alexandria database"}, "values": {"electron_mass_mₑ": 0.47, "electron_masses_by_direction_mₑ": {"along c": 0.25, "along b": 0.81, "along a": 0.81}, "electron_density_of_states_mass_mₑ": 0.53, "effective_density_of_conduction_states_at_300_K_per_cm3": 9.7e+18, "distance_to_the_next_conduction_band_of_its_spin_eV": 0.16, "hole_mass_mₑ": 1.7, "hole_masses_by_direction_mₑ": {"along a": 1.4, "along c": 1.4, "along b": 2.8}, "hole_density_of_states_mass_mₑ": 4.2, "effective_density_of_valence_states_at_300_K_per_cm3": 2.1e+20, "distance_to_the_next_valence_band_of_its_spin_eV": 0.0}, "ground_state": {"method": "r²SCAN+rVV10", "program": "dft", "energy_above_hull_meV_per_atom": 2, "magnetic_order": "antiferromagnetic"}, "notes_on_the_results": {"notes": ["HSE06 puts a band edge in another valley, so the masses may differ from these.", "The magnetic cell is twice as large as the crystal's primitive cell. That folds the bands, so the next band can be the same one, brought from another wavevector."]}, "run_times": {"this_property": ["r²SCAN+rVV10 single point with band energies, 7 runs (20 atoms, 100 k-points, spin-polarised): from 16 s (bands at 1 k-point) to 2.4 min (bands at 320 k-points) on 16 vCPUs (AMD EPYC), summing to 11 min.", "BoltzTraP2, band interpolation and Boltzmann transport (20 atoms, 20 bands, 737 irreducible k-points): 30 s on 4 vCPUs (Intel Xeon).", "Together these used 3.0 vCPU-hours."]}}